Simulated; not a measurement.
{"title": "A matched pair for the selective deposition of HfO₂: HfCp(NMe₂)₃, with SiMe₂(NMe₂)₂ as the inhibitor, on Cu(111) and on HfO₂", "precursor": "HfCp(NMe₂)₃ [(cyclopentadienyl)tris(dimethylamido)hafnium]", "inhibitor": "SiMe₂(NMe₂)₂ [bis(dimethylamino)dimethylsilane]", "co-reactant": "H₂O [water]", "series": ["Selective deposition: each precursor, after SiMe₂(NMe₂)₂ [bis(dimethylamino)dimethylsilane], on two surfaces. The first is bare Cu(111), and the second is amorphous HfO₂ with 6.7 OH per nm²", "Selective deposition: HfCp(NMe₂)₃ [(cyclopentadienyl)tris(dimethylamido)hafnium], after each inhibitor, on two surfaces. The first is bare Cu(111), and the second is amorphous HfO₂ with 6.7 OH per nm²"], "method": "Plane-wave PAW DFT, on periodic slabs. Learned potentials quenched any glass and proposed the poses and paths, and r²SCAN+rVV10 refined the lowest, so it gives the structures, bond lengths and charges. The other functionals' energies are single points on those structures, with hybrids only where the slab has a gap. A lower pose or path may exist, and only a few sorts of first reaction were searched. On a layer those were up to three sorts at what is left of the surface, and one attack on the inhibitor.", "known_errors": "Such calculations failed our test of whether they predict a measured selectivity. A kinetic rule, which we fixed beforehand, turned their energies into a call of growth on one surface, on the other, or with no selectivity. It was right for 22 of 50 published cases (44%), where always saying “no selectivity” is right for 25. Of the 25 selective cases it got 6 and had 3 backwards, and it called 9 of the other 25 selective. Where all the functionals agreed it was right for 19 of 38. On 24 further cases it got 11, as does that same guess. This tests the slabs, the energies and that rule together, and says nothing of any one energy's accuracy. The simpler comparisons of rates that are given here weren't tested themselves, and neither they nor the methods' agreement should be read as a forecast of whether or where a film grows. Each surface is one small, ideal patch, which is taken to stay as it is. A rate is that of the most reactive site that was found, however scarce, so a face with few such sites can seem as reactive as one with many. Steps, grain boundaries, dirt, later reactions, the precursor's decomposition in the gas and the growth of nuclei are left out, so a ratio of first steps' rates isn't a film's selectivity. This method's transition states missed our check against measurements: r²SCAN+rVV10 put 18 of 19, mostly of small molecules on silicon and metals, lower against the gas than experiments do, and was off by 0.38 eV on average (76% of their mean size, or 3.7 decades in a rate at 250 °C), and rev-vdW-DF2 by 0.30 eV (59%). A second check judged r²SCAN+rVV10's mean errors by pass marks that we fixed beforehand. Its measurements are mostly of small molecules, and its desorptions mostly of weakly bound ones, near 200 K. The 55 free-energy barriers to desorption from metals were 22% off, mostly too high, which passes, but is no better than guessing one value for all (rev-vdW-DF2 was 30% off, mostly too low, and misses). Without Au and Ag r²SCAN+rVV10's error is 32%, which would miss. The 31 on bare oxides and graphite were 18% off, which passes (rev-vdW-DF2 was 29% off, and misses). The 20 prefactors of desorption were 1.5 decades off, mostly too high, which only just passes, but is no better than guessing one value for all. The 16 free-energy barriers to a first reaction on metals were 26% off, mostly too low, which misses (rev-vdW-DF2 was 26% off, mostly too low, and misses). The 14 free-energy barriers to a layer's decomposition on metals were 51% off, mostly too high, which misses, and is no better than guessing one value for all (rev-vdW-DF2 was 50% off, and misses). The worst was four times too high, in a perfect layer that left its fragments no free site, and 3 more layers gave no value. The 10 chances that a precursor reacts at a collision were 4.2 decades off, too high in 8, which misses, and is no better than guessing one value for all (rev-vdW-DF2 was 4.0 decades off, too high in 8, and misses). About half of those references are our estimates from the dose that saturates a face, whereas the calculation is for its best site. The 12 chances that H₂ or CH₄ reacts at a collision with a metal were 1.6 decades off, too high in 12, which passes (rev-vdW-DF2 was 1.0 decades off, too high in 10, and passes). The 43 full layers' densities were 27% off, which misses. On metals the outcome was right for 42 of 43 molecules that react on heating, and 18 of 27 that leave whole, which misses. Another 5 of its slowest cases hadn't ended. No rate was checked for a precursor of Mo, Ru or Hf, on a native oxide, or for any precursor on a layer.", "definitions": "Energies are electronic ones, in eV, with no zero-point term. A binding energy, a top and a reaction energy count from the surface and the molecule apart, and are negative where they lie lower. A reaction's top is its highest saddle, or what stands in for one, and its products may lie higher still. Its barrier is that top above the whole molecule's bound state, as it's given. No barrier was searched between that state and the gas or a path's start, so the desorption barrier is taken as the binding's size. A reaction's values are those of the site where its path was followed, and its product may lie lower at another. A table of the fastest reaction's rates takes each method's own fastest at each temperature. But on a layer each reaction's way in from the gas was followed too, and gives the top where it's the harder step. A layer's loss counts from the intact layer, with any co-reactant apart. It's that of one of the better-held molecules, so a weaker one may go sooner, and the last ones later. A method that has no value for it is given r²SCAN+rVV10's in the fates. Those and the uptakes are a freshly dosed layer's, before any co-reactant. A star marks what is bound to the surface, and ·H a molecule or ligand that has taken up a hydrogen.", "rates": {"about": "Rates are by transition-state theory, from each named method's energies on r²SCAN+rVV10's structures, with a value for each temperature. The spread is the range of the methods' logarithms. rev-vdW-DF2 and optB88-vdW are close kin, so their agreement shows little. Gases are ideal, with their translation, rigid rotation, symmetry number and spin. Calculated vibrations are r²SCAN+rVV10's harmonic ones, of the whole molecule and of the surface's light atoms that it engages. A small imaginary one counts as real, and any under 50 cm⁻¹ is raised to that. Estimated vibrations come from a rule of ours, which turns a gas's rigid motions into soft vibrations and is fitted to calculated ones, so their prefactors are only typical ones. On 919 calculated states, most of them outside that fit, it misses the free energy's thermal part by 12% on average (about 13-fold in a rate at 280 °C), and by far more with bulky ligands, so it's shifted to match a like calculated state where there is one. For a bulky precursor that is bonded or reacting on an insulator's layer, that shift instead comes from fits of ours to how tightly its structure is held, made on about 4,000 calculated states. With each face left out in turn, they miss those states' thermal part by 5% on average (about threefold in a rate at 250 °C). They're less sure in the most crowded states, and at a top that is no saddle. Every site is taken to cover 0.2 nm², to match the calculated one, to ignore its neighbours and to trap each molecule that strikes it while it's empty. Desorption follows from that by detailed balance. “At once” marks a constant over kT/h, about 10¹³ s⁻¹, where this theory fails and no spread is given. A reaction's rate is how fast an unreacted site is converted for good, if that were its only reaction. A product can fall back until its by-product leaves, or until a further step uses it up, which is assumed to take a second. Only the time that a site spends unreacted is counted, so a rate can exceed that step's. A layer's group that leaves as a molecule counts as lost only once it's in the gas. An H atom that splits off an arriving molecule on a metal is assumed not to return. The rate includes the wait for a molecule, so it can't exceed the collisions, and methods that all reach that limit may still differ on the barrier. Tunnelling, other conformers and a weakly bound molecule's free gliding are left out, so the spread isn't the whole error. These are single steps on an ideal face, and not rates of growth.", "celsius": [150, 250, 350], "pressures_Pa": {"precursor": 10, "inhibitor": 100, "co-reactant": 100}}, "surfaces": {"Cu(111)": {"is": "bare Cu(111)", "work_function_eV": {"r²SCAN+rVV10": 4.93}}, "HfO₂": {"is": "amorphous HfO₂ with 6.7 OH per nm²", "note": "This is one patch of 1.2 nm² of one glass, whose sites differ from each other and from other patches'.", "slab's_band_edges_from_the_vacuum_eV": {"r²SCAN+rVV10": {"highest_filled": -5.69, "lowest_empty": -1.4}, "HSE06-D3(BJ)": {"highest_filled": -6.39, "lowest_empty": -1.07}}}}, "precursor_on_the_clean_surfaces": {"Cu(111)": {"cell": "0.88 nm², 64 atoms before the gas, 4×4 k-points and 510 eV", "doubts": ["Some of these results are doubtful; see the notes after them."], "whole_molecule": {"held_by": "3 bonds between its N and the face's Cu and 3 bonds between its Hf and the face's Cu", "shortest_distances_Å": {"its N to the face's Cu": 2.24, "its Hf to the face's Cu": 3.09}, "its_most_stretched_bond": "Hf–N, by 4%", "bader_charge_of_the_bound_molecule_e": 0.0, "binding_energy_eV": {"r²SCAN+rVV10": -1.37, "rev-vdW-DF2": -0.8, "optB88-vdW": -1.01, "spread": "0.57 eV (42%)"}, "vibrations": "calculated", "desorption": {"log10_prefactor_per_second_at_250_C": 21.4, "log10_rate_constant_per_second": {"r²SCAN+rVV10": [5.9, 8.9, 10.8], "rev-vdW-DF2": [12.6, "at once", "at once"], "optB88-vdW": [10.1, 12.3, "at once"], "spread": [6.7, null, null]}}}, "fastest_reaction_by_r²SCAN+rVV10_at_250_C": {"equation": "HfCp(NMe₂)₃ → C₁₁H₂₂HfN₃* + H*, by C–H scission", "doubts": ["Some of these results are doubtful; see the notes after them."], "sort": "scission of one of its C–H bonds", "lengths_at_its_top_Å": {"C–H, parting": 1.83}, "bader_charge_of_the_gas's_atoms_at_its_end_e": 0.03, "reaction_energy_eV": {"r²SCAN+rVV10": -0.87, "rev-vdW-DF2": -0.5, "optB88-vdW": -0.7, "spread": "0.37 eV (43%)"}, "vibrations": "calculated", "log10_prefactor_per_second_at_250_C": 15.0, "notes_on_the_results": {"doubts": ["By r²SCAN+rVV10 at 250 °C its H could return within a second, so its rate holds only if that H is carried off."]}}, "other_reactions": [{"equation": "HfCp(NMe₂)₃ → Hf(C₅H₅)(NMe₂)₂* + NMe₂*", "doubts": ["Some of these results are doubtful; see the notes after them."], "r²SCAN+rVV10": {"reaction_energy_eV": -1.3}, "notes_on_the_results": {"doubts": ["At 250 °C its product mostly falls back.", "On its path the molecule comes near its periodic image, so the values include that contact."]}}, {"equation": "HfCp(NMe₂)₃ → Hf(NMe₂)₃* + C₅H₅*", "doubts": ["Some of these results are doubtful; see the notes after them."], "r²SCAN+rVV10": {"reaction_energy_eV": -1.75}, "notes_on_the_results": {"doubts": ["Another proposed path, which might be lower, came to nothing in DFT.", "On its path the molecule comes near its periodic image, so the values include that contact.", "Its reaction energy is that of a lower form of the product, to which no way was calculated."]}}], "notes_on_the_results": {"doubts": ["The bound molecule comes within 2.3 Å of its periodic image, so its energy includes that contact."]}}, "HfO₂": {"cell": "1.19 nm², 105 atoms before the gas, 1×1 k-points and 540 eV", "doubts": ["Some of these results are doubtful; see the notes after them."], "whole_molecule": {"held_by": "1 bond between its Hf and the face's O, 1 bond between its N and the face's Hf and 1 hydrogen bond between its N and the face's H", "shortest_distances_Å": {"its Hf to the face's O": 2.12, "its N to the face's Hf": 2.43, "its N to the face's H": 1.7}, "its_most_stretched_bond": "Hf–N, by 14%", "bader_charge_of_the_bound_molecule_e": 0.07, "binding_energy_eV": {"r²SCAN+rVV10": -1.75, "rev-vdW-DF2": -1.42, "optB88-vdW": -1.76, "HSE06-D3(BJ)": -1.78, "ωB97M-V": -1.88, "spread": "0.46 eV (26%)"}, "vibrations": "calculated"}, "fastest_reaction_by_r²SCAN+rVV10_at_250_C": {"equation": "O–H* + HfCp(NMe₂)₃ → O–Hf(C₅H₅)(NMe₂)₂* + HNMe₂", "doubts": ["Some of these results are doubtful; see the notes after them."], "sort": "exchange of its NMe₂ with the face's O–H", "lengths_at_its_top_Å": {"O–H, parting": 1.12, "H–N, forming": 1.45, "Hf–O, forming": 2.11}, "reaction_energy_with_the_by_product_in_the_gas_eV": {"r²SCAN+rVV10": -1.68, "rev-vdW-DF2": -1.4, "optB88-vdW": -1.63, "HSE06-D3(BJ)": -1.87, "ωB97M-V": -1.83, "spread": "0.47 eV (28%)"}, "the_same_with_the_product_settled_to_a_lower_form_which_the_rates_do_not_use_eV": {"r²SCAN+rVV10": -1.89, "rev-vdW-DF2": -1.62, "optB88-vdW": -1.85, "HSE06-D3(BJ)": -2.09, "ωB97M-V": -2.02, "spread": "0.47 eV (25%)"}, "desorption_barrier_of_the_by_product_eV": {"r²SCAN+rVV10": 0.79, "rev-vdW-DF2": 0.63, "optB88-vdW": 0.79, "HSE06-D3(BJ)": 0.6, "ωB97M-V": 0.87, "spread": "0.27 eV (34%)"}, "vibrations": "calculated", "log10_prefactor_per_second_at_250_C": 12.5, "notes_on_the_results": {"doubts": ["Another proposed path, which might be lower, came to nothing in DFT."]}}, "other_reactions": [{"equation": "HfCp(NMe₂)₃ → Hf(C₅H₅)(NMe₂)₂* + NMe₂*", "doubts": ["Some of these results are doubtful; see the notes after them."], "r²SCAN+rVV10": {"reaction_energy_eV": -1.46}, "notes_on_the_results": {"doubts": ["No barrier was found.", "At 250 °C its product mostly falls back.", "On its path the molecule comes near its periodic image, so the values include that contact.", "Its reaction energy is that of a lower form of the product, to which no way was calculated."]}}, {"equation": "O–H* + HfCp(NMe₂)₃ → O–Hf(NMe₂)₃* + CpH", "doubts": ["Some of these results are doubtful; see the notes after them."], "r²SCAN+rVV10": {"reaction_energy_with_the_by_product_in_the_gas_eV": -0.36, "the_same_with_the_product_settled_to_a_lower_form_which_the_rates_do_not_use_eV": -1.19}, "notes_on_the_results": {"doubts": ["On its path the molecule comes near its periodic image, so the values include that contact."]}}], "notes_on_the_results": {"doubts": ["The face has rearranged under the bound molecule, in that 1 of its Hf–O bonds parted. The binding includes that, and no barrier to it was searched for."]}}}, "inhibitor_on_the_clean_surfaces": {"Cu(111)": {"cell": "0.88 nm², 64 atoms before the gas, 4×4 k-points and 510 eV", "whole_molecule": {"held_by": "no bond or hydrogen bond, going by distances", "shortest_distances_Å": {"its N to the face's Cu": 2.35}, "its_most_stretched_bond": "Si–N, by 3%", "bader_charge_of_the_bound_molecule_e": 0.01, "binding_energy_eV": {"r²SCAN+rVV10": -1.16, "rev-vdW-DF2": -0.77, "optB88-vdW": -0.94, "spread": "0.39 eV (34%)"}, "vibrations": "calculated", "desorption": {"log10_prefactor_per_second_at_250_C": 19.7, "log10_rate_constant_per_second": {"r²SCAN+rVV10": [6.9, 9.4, 11.0], "rev-vdW-DF2": [11.5, "at once", "at once"], "optB88-vdW": [9.5, 11.5, 12.8], "spread": [4.6, null, null]}}}, "fastest_reaction_by_r²SCAN+rVV10_at_250_C": {"equation": "SiMe₂(NMe₂)₂ → C₆H₁₇N₂Si* + H*, by C–H scission", "doubts": ["Some of these results are doubtful; see the notes after them."], "sort": "scission of one of its C–H bonds", "lengths_at_its_top_Å": {"C–H, parting": 1.96}, "bader_charge_of_the_gas's_atoms_at_its_end_e": -0.38, "reaction_energy_eV": {"r²SCAN+rVV10": -0.47, "rev-vdW-DF2": -0.07, "optB88-vdW": -0.18, "spread": "0.40 eV (85%)"}, "vibrations": "calculated", "log10_prefactor_per_second_at_250_C": 14.9, "notes_on_the_results": {"doubts": ["By r²SCAN+rVV10 at 250 °C its H could return within a second, so its rate holds only if that H is carried off.", "Its reaction energy is that of a lower form of the product, to which no way was calculated."]}}, "other_reactions": [{"equation": "SiMe₂(NMe₂)₂ → SiMe₂(NMe₂)* + NMe₂*", "doubts": ["Some of these results are doubtful; see the notes after them."], "r²SCAN+rVV10": {"reaction_energy_eV": -0.65}, "notes_on_the_results": {"doubts": ["At 250 °C its product mostly falls back.", "Another proposed path, which might be lower, came to nothing in DFT.", "On its path the molecule comes near its periodic image, so the values include that contact.", "Its reaction energy is that of a lower form of the product, to which no way was calculated."]}}]}, "HfO₂": {"cell": "1.19 nm², 105 atoms before the gas, 1×1 k-points and 540 eV", "whole_molecule": {"held_by": "1 bond between its N and the face's Hf", "shortest_distances_Å": {"its N to the face's Hf": 2.64}, "its_most_stretched_bond": "Si–N, by 5%", "bader_charge_of_the_bound_molecule_e": 0.03, "binding_energy_eV": {"r²SCAN+rVV10": -1.23, "rev-vdW-DF2": -0.95, "optB88-vdW": -1.27, "HSE06-D3(BJ)": -1.35, "ωB97M-V": -1.39, "spread": "0.44 eV (36%)"}, "vibrations": "calculated", "desorption": {"log10_prefactor_per_second_at_250_C": 19.9, "log10_rate_constant_per_second": {"r²SCAN+rVV10": [6.8, 9.3, 11.0], "rev-vdW-DF2": [10.1, 12.0, "at once"], "optB88-vdW": [6.4, 9.0, 10.7], "HSE06-D3(BJ)": [5.3, 8.1, 10.0], "ωB97M-V": [5.0, 7.8, 9.7], "spread": [5.1, 4.2, null]}}}, "fastest_reaction_by_r²SCAN+rVV10_at_250_C": {"equation": "O–H* + SiMe₂(NMe₂)₂ → O–SiMe₂(NMe₂)* + HNMe₂", "sort": "exchange of its NMe₂ with the face's O–H", "lengths_at_its_top_Å": {"O–H, parting": 1.02, "H–N, forming": 1.61, "Si–O, forming": 2.42}, "reaction_energy_with_the_by_product_in_the_gas_eV": {"r²SCAN+rVV10": -1.39, "rev-vdW-DF2": -1.27, "optB88-vdW": -1.4, "HSE06-D3(BJ)": -1.47, "ωB97M-V": -1.35, "spread": "0.20 eV (14%)"}, "desorption_barrier_of_the_by_product_eV": {"r²SCAN+rVV10": 0.76, "rev-vdW-DF2": 0.74, "optB88-vdW": 0.87, "HSE06-D3(BJ)": 0.85, "ωB97M-V": 0.75, "spread": "0.13 eV (17%)"}, "vibrations": "calculated", "log10_prefactor_per_second_at_250_C": 11.0}, "other_reactions": [{"equation": "SiMe₂(NMe₂)₂ → SiMe₂(NMe₂)* + NMe₂*", "doubts": ["Some of these results are doubtful; see the notes after them."], "r²SCAN+rVV10": {"reaction_energy_eV": -0.83}, "notes_on_the_results": {"doubts": ["At 250 °C its product mostly falls back.", "Its reaction energy is that of a lower form of the product, to which no way was calculated."]}}]}}, "inhibitor_layers": {"Cu(111)": {"form": "a layer of SiC₆H₁₇N₂ from SiMe₂(NMe₂)₂, held by C–Cu bonds (SiMe₂(NMe₂)₂ → SiC₆H₁₇N₂* + ½ H₂)", "molecules_in_the_cell": 3, "molecules_per_nm2": 2.0, "height_Å": 6.1, "bonds_to_the_face": {"C–Cu": {"for_each_molecule": 1.7, "mean_Å": 2.16}, "N–Cu": {"for_each_molecule": 0.7, "mean_Å": 2.19}}, "share_of_the_face_hidden_from_above": 0.95, "widest_opening_from_above_Å": 1.1, "widest_opening_with_one_missing_Å": 5.5, "energy_of_adding_the_first_eV": {"r²SCAN+rVV10": -0.42, "rev-vdW-DF2": 0.03, "optB88-vdW": -0.05, "spread": "0.45 eV (107%)"}, "notes_on_the_results": {"doubts": ["By r²SCAN+rVV10 this form wouldn't be taken up in 100 s at 100 Pa and then stay for a second, between 100 and 300 °C, so the layer may not form.", "At 200 °C, with the inhibitor at 100 Pa and what it gives off at 0.1 Pa, this layer's free energy is about 1.4 eV a cell above that of the clean face, by r²SCAN+rVV10 and a lone molecule's thermal terms. So it would fill only with more of the inhibitor, or less of that gas."]}}, "HfO₂": {"form": "a layer of SiC₄H₁₂N from SiMe₂(NMe₂)₂, held by Si–O bonds, in place of some of the face's H (SiMe₂(NMe₂)₂ + H* → SiC₄H₁₂N* + C₂H₇N)", "molecules_in_the_cell": 2, "molecules_per_nm2": 1.7, "height_Å": 3.8, "bonds_to_the_face": {"Si–O": {"for_each_molecule": 1.0, "mean_Å": 1.63}}, "hydrogen_bonds": {"the face's O–H to its N": {"for_each_molecule": 1.0, "mean_Å": 1.73}}, "share_of_the_face_hidden_from_above": 0.65, "widest_opening_from_above_Å": 3.9, "widest_opening_with_one_missing_Å": 8.4, "face's_protons_left_in_the_cell": {"O–H": 6}, "energy_of_adding_the_first_eV": {"r²SCAN+rVV10": -1.39, "rev-vdW-DF2": -1.26, "optB88-vdW": -1.4, "HSE06-D3(BJ)": -1.47, "ωB97M-V": -1.35, "spread": "0.21 eV (15%)"}, "loss_by_heat": {"equation": "C₄H₁₂NOSi* + H* → C₄H₁₃NOSi", "note": "In r²SCAN+rVV10 its top is crossed far faster than this, and the rate is set by the escape of what leaves.", "reaction_energy_with_the_by_product_adsorbed_eV": {"r²SCAN+rVV10": 0.96, "rev-vdW-DF2": 1.02, "optB88-vdW": 0.99, "HSE06-D3(BJ)": 0.99, "ωB97M-V": 0.86, "spread": "0.16 eV (17%)"}, "reaction_energy_with_the_by_product_in_the_gas_eV": {"r²SCAN+rVV10": 2.64, "rev-vdW-DF2": 2.44, "optB88-vdW": 2.71, "HSE06-D3(BJ)": 2.67, "ωB97M-V": 2.68, "spread": "0.27 eV (10%)"}, "vibrations": "calculated", "log10_rate_per_molecule_per_second": {"r²SCAN+rVV10": [-11.4, -5.6, -1.7], "rev-vdW-DF2": [-9.0, -3.6, 0.0], "optB88-vdW": [-12.2, -6.2, -2.2], "HSE06-D3(BJ)": [-11.7, -5.9, -1.9], "ωB97M-V": [-11.9, -6.0, -2.0], "spread": [3.2, 2.6, 2.2]}}, "loss_by_H₂O": {"equation": "C₄H₁₂NOSi* + H₂O → C₄H₁₃NOSi + OH*", "note": "In r²SCAN+rVV10 its top is crossed far faster than this, and the rate is set by the escape of what leaves.", "reaction_energy_with_the_by_product_adsorbed_eV": {"r²SCAN+rVV10": -0.1, "rev-vdW-DF2": -0.01, "optB88-vdW": -0.12, "HSE06-D3(BJ)": -0.01, "ωB97M-V": -0.11, "spread": "0.11 eV (110%)"}, "reaction_energy_with_the_by_product_in_the_gas_eV": {"r²SCAN+rVV10": 0.99, "rev-vdW-DF2": 0.94, "optB88-vdW": 1.13, "HSE06-D3(BJ)": 1.14, "ωB97M-V": 1.01, "spread": "0.20 eV (20%)"}, "vibrations": "calculated", "log10_rate_per_molecule_per_second": {"r²SCAN+rVV10": [-3.0, -0.9, 0.6], "rev-vdW-DF2": [-2.5, -0.4, 0.9], "optB88-vdW": [-4.8, -2.3, -0.6], "HSE06-D3(BJ)": [-4.9, -2.4, -0.7], "ωB97M-V": [-3.3, -1.1, 0.4], "spread": [2.4, 2.0, 1.6]}}}}, "precursor_on_a_full_layer": {"Cu(111)": "It wasn't calculated, since this layer isn't shown to stay at any of these temperatures, by any of the methods.", "HfO₂": {"cell": "1.19 nm², with 139 atoms in the slab and its layer, 1×1 k-points and a cutoff of 540 eV", "not_searched": ["The clean face's reaction O–H* + HfCp(NMe₂)₃ → O–Hf(NMe₂)₃* + CpH wasn't searched here.", "The clean face's reaction HfCp(NMe₂)₃ → Hf(C₅H₅)(NMe₂)₂* + NMe₂* wasn't searched here."], "whole_molecule": {"held_by": "no bond or hydrogen bond, going by distances", "shortest_distances_Å": {"its H to an inhibitor's H": 1.95}, "height_of_its_Hf_above_the_undisturbed_layer's_highest_heavy_atom_Å": 0.7, "bader_charge_of_the_bound_molecule_e": 0.02, "binding_energy_eV": {"r²SCAN+rVV10": -0.79, "rev-vdW-DF2": -0.61, "optB88-vdW": -1.01, "HSE06-D3(BJ)": -0.9, "ωB97M-V": -0.93, "spread": "0.40 eV (51%)"}, "vibrations": "estimated", "desorption": {"log10_prefactor_per_second_at_250_C": 19.1, "log10_rate_constant_per_second": {"r²SCAN+rVV10": [11.1, 12.6, "at once"], "rev-vdW-DF2": ["at once", "at once", "at once"], "optB88-vdW": [8.4, 10.5, 11.9], "HSE06-D3(BJ)": [9.8, 11.6, 12.8], "ωB97M-V": [9.4, 11.2, 12.5]}}}, "fastest_reaction_by_r²SCAN+rVV10_at_250_C": {"equation": "O–H* + HfCp(NMe₂)₃ → O–Hf(C₅H₅)(NMe₂)₂* + HNMe₂", "doubts": ["Some of these results are doubtful; see the notes after them."], "sort": "exchange of its NMe₂ with the face's O–H", "lengths_at_its_top_Å": {"O–H, parting": 1.14, "H–N, forming": 1.45, "Hf–O, forming": 2.56}, "reaction_energy_with_the_by_product_in_the_gas_eV": {"r²SCAN+rVV10": 0.33, "rev-vdW-DF2": 0.45, "optB88-vdW": 0.13, "HSE06-D3(BJ)": 0.08, "ωB97M-V": 0.15, "spread": "0.37 eV (112%)"}, "desorption_barrier_of_the_by_product_eV": {"r²SCAN+rVV10": 0.33, "rev-vdW-DF2": 0.18, "optB88-vdW": 0.36, "HSE06-D3(BJ)": 0.15, "ωB97M-V": 0.43, "spread": "0.28 eV (85%)"}, "vibrations": "estimated", "log10_prefactor_per_second_at_250_C": 9.6, "notes_on_the_results": {"doubts": ["Its product is a neutral HfC₉H₁₈N₂O with no bond to the face or the layer, which could desorb. That wasn't calculated, so its rate isn't that of anything's staying, and leaves out any escape before that product falls back.", "The search drew one of the face's own O atoms 2.3 Å up in the products, and the energies include that. No barrier to that was calculated.", "Other bonds changed too, or an inhibitor was pushed up, and the energies include that."]}}, "other_reactions": [{"equation": "O–[C₄H₁₂NSi]* + HfCp(NMe₂)₃ → O–Hf(C₅H₅)(NMe₂)₂* + [C₄H₁₂NSi]NMe₂, where the inhibitor's group is in square brackets", "doubts": ["Some of these results are doubtful; see the notes after them."], "r²SCAN+rVV10": {"reaction_energy_with_the_by_product_in_the_gas_eV": -0.02}, "notes_on_the_results": {"doubts": ["Its saddle wasn't followed down to the reactants and the products.", "Other bonds changed too, or an inhibitor was pushed up, and the energies include that."]}}]}}, "precursor_on_a_layer_with_one_molecule_missing": {"Cu(111)": "It wasn't calculated, since this layer isn't shown to stay at any of these temperatures, by any of the methods.", "HfO₂": {"cell": "1.19 nm², with 122 atoms in the slab and its layer, 1×1 k-points and a cutoff of 540 eV", "not_searched": ["The clean face's reaction O–H* + HfCp(NMe₂)₃ → O–Hf(NMe₂)₃* + CpH wasn't searched here.", "The clean face's reaction HfCp(NMe₂)₃ → Hf(C₅H₅)(NMe₂)₂* + NMe₂* wasn't searched here."], "whole_molecule": {"held_by": "hydrogen bonding of its N to the face's H", "shortest_distances_Å": {"its N to the face's H": 2.09}, "height_of_its_Hf_above_the_undisturbed_layer's_highest_heavy_atom_Å": -1.0, "bader_charge_of_the_bound_molecule_e": 0.02, "binding_energy_eV": {"r²SCAN+rVV10": -1.43, "rev-vdW-DF2": -1.25, "optB88-vdW": -1.72, "HSE06-D3(BJ)": -1.7, "ωB97M-V": -1.58, "spread": "0.47 eV (33%)"}, "vibrations": "estimated", "desorption": {"log10_prefactor_per_second_at_250_C": 19.1, "log10_rate_constant_per_second": {"r²SCAN+rVV10": [3.4, 6.4, 8.4], "rev-vdW-DF2": [5.5, 8.2, 9.9], "optB88-vdW": [0.0, 3.7, 6.1], "HSE06-D3(BJ)": [0.2, 3.8, 6.3], "ωB97M-V": [1.6, 4.9, 7.2], "spread": [5.5, 4.5, 3.8]}}}}}, "comparison": {"about": "These are calculated steps on ideal slabs, and no forecast of whether or where a film grows, even where the methods agree. A rule that we built on such steps called 22 of 50 published cases of selective deposition rightly (44%), where always saying “no selectivity” gets 25. What follows comes from the same states as the rates above. The precursor's uptake is how often an empty site gains it for at least a second. Where the bound molecule stays that long, every collision is assumed to count, less any that a calculated saddle before that state turns back. Otherwise it's the collisions times the chance of its likeliest reaction that leaves its central atom there. It has a range where a product can fall back or carry that atom off, or where the whole molecule, if it ignored its neighbours, would fill most sites but leaves within a second, as the further step that uses that state up takes a second or no time. Where r²SCAN+rVV10 has a by-product leave within that second, its calculated exit is the further step, and gives no range. By our own criterion the inhibitor stays where a lone molecule takes the layer's form within 100 s at 100 Pa, and then can't return to the gas within a second. A form that loses an H to a metal, or an acidic one to a bare metallic nitride's N or a metal's adsorbed O (whose hop to the metal is assumed), stays instead unless it's over 0.2 eV uphill in free energy, with that H adsorbed or gone as H₂ at 0.1 Pa, and always where we lack the H's energy. The layer is then taken to be complete, unless heat removes one of its molecules, or takes one over the top of a scission on a metal (other than a β hydrogen's), within a second, which may only thin it, and the precursor then has no rate. Nor has it where a form that wouldn't last crosses such a top, or loses one of two fragments other than H, sooner than it returns to the gas. Otherwise, where no form stays the surface is taken to be clean, though a few molecules may still break there, and where only another form does, whose layer wasn't calculated, the precursor has no rate. A layer is full by our own cut-off on what a further molecule gains, and a missing molecule's site is as it was before the inhibitor came. Further bonds, cross-links and reactions of a molecule's leftover ligands are left out, and only a few sorts of loss were searched. A form that has given off a by-product is assumed not to return, though on a hydroxylated oxide it might, by taking a neighbouring OH's proton.", "the_inhibitor's_fate": {"Cu(111)": {"r²SCAN+rVV10": ["has no known fate (its layer's energies and a lone molecule's disagree)", "doesn't stay", "doesn't stay"], "rev-vdW-DF2": ["doesn't stay", "doesn't stay", "doesn't stay"], "optB88-vdW": ["doesn't stay", "doesn't stay", "doesn't stay"]}, "HfO₂": {"r²SCAN+rVV10": ["stays", "stays", "stays"], "rev-vdW-DF2": ["stays", "stays", "stays"], "optB88-vdW": ["stays", "stays", "stays"], "HSE06-D3(BJ)": ["stays", "stays", "stays"], "ωB97M-V": ["stays", "stays", "stays"]}}, "log10_of_the_precursor's_uptake_on_Cu(111)_over_that_on_HfO₂": {"without the inhibitor": {"r²SCAN+rVV10": [0.0, -0.1, -0.8], "rev-vdW-DF2": [-1.6, -2.5, -2.8], "optB88-vdW": [-0.1, -0.8, -1.6], "spread": [1.6, 2.4, 2.0]}}, "at_250_C": {"the inhibitor": "By r²SCAN+rVV10, on Cu(111) the inhibitor doesn't stay, and on HfO₂ it stays. On HfO₂ H₂O removes a better-held molecule of the layer in about 10^1 s (C₄H₁₂NOSi* + H₂O → C₄H₁₃NOSi + OH*, +1.0 eV). What that leaves can differ from the calculated gap. On HfO₂ one more molecule would still lower the free energy, by about 0.7 eV, so a real layer may be denser, and may block better. On HfO₂ each of its molecules keeps a reactive group on its Si, whose further reactions are left out. The film's own surface is like HfO₂, so in this model further doses of the inhibitor would fare on the film as they do there.", "without the inhibitor": "By r²SCAN+rVV10, on Cu(111) the precursor is taken up by reacting (HfCp(NMe₂)₃ → C₁₁H₂₂HfN₃* + H*, by C–H scission), at about 10^4 s⁻¹. On Cu(111) that holds only if the H that it loses doesn't return, which is unlikely unless it reacts further, as the step is uphill in free energy even with that H gone as H₂. On HfO₂ the precursor is taken up by reacting (O–H* + HfCp(NMe₂)₃ → O–Hf(C₅H₅)(NMe₂)₂* + HNMe₂), at about 10^4 s⁻¹. Its calculated uptake is within tenfold on the two by r²SCAN+rVV10 and optB88-vdW, but at least tenfold faster on HfO₂ by rev-vdW-DF2. It's over 1 s⁻¹ on both by all 3 methods."}}}